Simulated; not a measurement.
{"formula": "Hf2Co7", "space_group": "Fmmm", "property": "electric field gradients and quadrupole couplings", "method": {"name": "r²SCAN", "program": "dft", "known_error": "In our tests on 74 crystals, none a known magnet or with a U, 83 quadrupole couplings lay typically 10% from the measured ones, but small ones can be far off, and in four salts with nearly degenerate d orbitals Fe's Mössbauer splittings were mostly 1.6 to 3 times too large."}, "notes": ["The gradients are for atoms at rest. Vzz is the tensor's principal value of largest size. A coupling is the size of eQVzz/h, for the isotope's tabulated quadrupole moment Q (Stone, IAEA, INDC(NDS)-0833, 2021). A site's number counts its element's sites in the structure's order.", "Spin–orbit coupling is left out, which can move the gradients at and beside Hf. In our tests it moved some heavy elements' by next to nothing, and Bi's in Bi₂Se₃ by over half.", "The gradients are those of the magnetic state, whose order, uneven filling of the orbitals or slight distortion can give a site a gradient or an asymmetry that the structure's symmetry forbids. Where it makes a site's atoms differ, the largest is given. An NQR line leaves out the hyperfine field of that order, which would split it.", "The remaining notes are on the crystal's structure and ground state.", "r²SCAN puts the magnetic metals Cr, Fe and Co too low in energy beside many of their compounds, so one that has been made can seem unstable, most of all where that element is among its competing phases.", "r²SCAN can give a metal moments that are too large, or that the real one lacks, and can choose the wrong order."], "caution": "Some of these results are doubtful; see the notes after them.", "structure": {"cell": {"a": 4.545, "b": 8.483, "c": 12.003}, "sites": [["Hf", "8i", 0, 0, 0.3632], ["Co", "4a", 0, 0, 0], ["Co", "8e", 0.25, 0.25, 0], ["Co", "16m", 0, 0.1667, 0.173]], "relaxed_in": "r²SCAN", "starting_structure": "a calculated one from the Materials Project"}, "values": {"sites": {"Hf": {"Vzz_1e21_V_per_m2": 9.6, "asymmetry": 0.49, "isotope": "177Hf", "quadrupole_coupling_size_MHz": 782, "highest_NQR_line_MHz": 163}, "Co1": {"Vzz_1e21_V_per_m2": -4.31, "asymmetry": 0.59, "Vzz_axis": "along b", "isotope": "59Co", "quadrupole_coupling_size_MHz": 43.8, "highest_NQR_line_MHz": 9.04}, "Co2": {"Vzz_1e21_V_per_m2": 3.54, "asymmetry": 0.9, "Vzz_axis": "at 40° to its shortest bond (to Co)", "isotope": "59Co", "quadrupole_coupling_size_MHz": 35.9, "highest_NQR_line_MHz": 7.02}, "Co3": {"Vzz_1e21_V_per_m2": 0.48, "asymmetry": 0.79, "Vzz_axis": "at 60° to its shortest bond (to Co)", "isotope": "59Co", "quadrupole_coupling_size_MHz": 4.86, "highest_NQR_line_MHz": 0.972}}}, "ground_state": {"method": "r²SCAN", "program": "dft", "energy_above_hull_meV_per_atom": 23, "magnetic_order": "ferromagnetic"}, "notes_on_the_results": {"notes": ["By Löwdin's projections, Co1's d orbitals hold 7.81 electrons, and dxy + dx²−y² − (dxz + dyz)/2 − dz² is −0.01, with z along the axis of Vzz; Co2's d orbitals hold 7.77 electrons, and dxy + dx²−y² − (dxz + dyz)/2 − dz² is +0.02, with z along the axis of Vzz; Co3's d orbitals hold 7.76 electrons, and dxy + dx²−y² − (dxz + dyz)/2 − dz² is −0.03, with z along the axis of Vzz. These counts move charge from anions to cations, so they compare only between sites with like neighbours, and to about 0.03 electron. A positive imbalance makes Vzz more positive, but uneven p orbitals, which aren't counted, often outweigh it.", "At Hf, a coarser mesh of k-points may change the gradient by up to a quarter, or by 0.04 × 10²¹ V/m² where it is small.", "Where the asymmetry is near 1, Vzz's sign and axis say little.", "The remaining notes are on the crystal's structure and ground state.", "The crystal's relaxation began in space group C2/m with 9 atoms in the primitive cell, and ended within 0.03 Å of the higher symmetry of space group Fmmm."]}, "run_times": {"this_property": ["r²SCAN single point with electric field gradients, 2 runs (9 atoms, spin-polarised): 3.7 min (1,728 k-points) and 4.7 min (3,600 k-points) on 16 vCPUs.", "r²SCAN single point (9 atoms, 756 k-points, spin-polarised): 71 s on 16 vCPUs (AMD EPYC).", "Together these used 2.6 vCPU-hours."]}}